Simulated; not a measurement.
{"formula": "CuGaO2", "space_group": "R-3m", "property": "the optical frequencies, with the atoms that move in each", "method": {"name": "lattice dynamics at Γ, starting from the crystal as relaxed in PBE0", "program": "our DFT code", "run_in": "PBE0", "as_run": ["Our DFT code calculated the vibrations at Γ by perturbation theory in PBE0, for the relaxed crystal."], "in_general": "The harmonic frequencies at the zone centre of the primitive cell are calculated in the ground state's own method and magnetic order, for a metal or an insulator. They leave out the longitudinal shift, anharmonicity and the rest of the zone, so they can't show that a crystal is stable. Against 15 or more crystals' measurements, r²SCAN's and HSE06's highest frequency was typically 2 or 3% off, more if soft. Our DFT code gives the force constants, or VASP the forces on displaced atoms, from which our own scripts take them. The scripts impose the crystal's symmetry and the acoustic sum rule, and find the modes."}, "notes": ["Our DFT code calculated the vibrations at Γ by perturbation theory in PBE0, for the relaxed crystal."], "values": {"lowest_optical_vibration_at_Γ_in_cm⁻¹": 130, "highest_vibration_at_Γ_without_the_longitudinal_shift_in_cm⁻¹": 732}, "structure": {"cell": {"a": 2.98, "c": 17.128}, "sites": [["Cu", "3a", 0, 0, 0], ["Ga", "3b", 0, 0, 0.5], ["O", "6c", 0, 0, 0.1082]], "relaxed_in": "PBE0", "starting_structure": "a calculated one from the Materials Project"}, "notes_on_the_results": {"notes": ["Optical vibrations at Γ in cm⁻¹, each with the element that has the largest share of its kinetic energy: 130 (×2, 60% Cu), 349 (52% Ga), 366 (×2, 100% O), 379 (×2, 76% O), 626 (80% O), 732 (100% O). In a polar crystal these are the transverse frequencies.", "Each element's frequency in cm⁻¹, if one of its atoms moved in every primitive cell, all in step, with the other atoms held, as a root mean square over sites and directions: Cu 213, Ga 234 and O 472. That leaves out the forces between an atom and its own copies, the nearest 3.0 Å away, so an atom that moved alone could be far faster. The root mean square of all the frequencies at Γ, with the three acoustic ones as zero, is 369 cm⁻¹."]}, "run_times": {"this_calculation": ["Our DFT code, PBE0 DFPT Γ-point phonons with their ground state (4 atoms, 432 k-points): 4.4 min on 16 vCPUs (AMD EPYC)."]}}